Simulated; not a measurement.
{"formula": "Na2AmS3", "space_group": "C2/m", "property": "relaxed structure and formation energy", "method": {"name": "r²SCAN", "program": "dft", "known_error": "On compounds of Pa to Cm in our tests, with or without rVV10, it missed over 50 measured formation enthalpies by 0.07 to 0.08 eV per atom and 147 volumes by 2.2% on average."}, "notes": ["DFT took every step of the relaxation. No distortion of lower symmetry was looked for, except any that an order of spins or orbitals brings, so the crystal may be unstable against one.", "The values with spin–orbit coupling rest on a further run, with no atom moved and the spins started along c. All the others leave it out. With Pa to Cm we haven't tested the coupling's effect on the formation energy against measurement, and it can differ much between functionals and between programs.", "The hull is built from a list of measured and predicted phases of these elements, in the same method. Most of those were relaxed by a learned potential and then loosely by DFT, which in a few left the potential's cell as it was.", "In our tests the cohesive energies of Th to Cm missed by up to 1 eV per atom.", "The density takes Am's mass number as 243.", "The states at the Fermi level are averaged over about 0.1 eV.", "A label such as Na1 counts that element's sites, in the structure's order.", "Our list of phases has no other structure of this formula, so none was compared.", "Nearly all the compounds of Am from which the hull is built are copies of like elements' compounds, so a missing competing phase is likelier than usual.", "A partly filled 5f shell has several states in r²SCAN, and a calculation can end in one that is up to 0.1 eV per atom above the lowest, with another gap and another ranking of the magnetic orders. In our tests against measurement, r²SCAN bound trivalent americium too weakly, by about 0.8 eV for each Am atom, and tetravalent by 0.4. So it can make americium divalent where it really isn't.", "The moments on americium are the spins alone, without the orbital moment. In trivalent americium, the usual kind, the orbital moment cancels the spin, so americium may really have no moment.", "Americium has no stable isotope, so this crystal is radioactive.", "r²SCAN can give a metal moments that are too large, or that the real one lacks, and can choose the wrong order."], "caution": "Some of these results are doubtful; see the notes after them.", "values": {"formation_energy_eV_per_atom": -1.533, "energy_above_hull_meV_per_atom": 28, "cohesive_energy_eV_per_atom": 3.75, "band_gap_eV": 0.0, "states_at_fermi_level_per_eV_per_atom": 0.27, "unenhanced_sommerfeld_coefficient_mJ_per_K2_per_mol_of_atoms": 0.64, "density_g_per_cm3": 4.65, "volume_Å3_per_atom": 22.95, "magnetic_order": "ferromagnetic", "kind_of_order_is_decided_in_this_method": false, "net_moment_μB_per_formula_unit": 5.0, "formation_energy_with_spin_orbit_eV_per_atom": -1.582, "band_gap_with_spin_orbit_eV": 0.0, "states_at_fermi_level_with_spin_orbit_per_eV_per_atom": 0.3, "dimensions_of_bonding": 3, "is_polar": false, "nearest_neighbours_Å": {"Am–S": 2.7, "Na–S": 2.81}, "neighbours": {"Na1": "6 S (2 at 2.81 and 4 at 2.99 Å) [NaS₆ octahedron, angles 85 to 95°]", "Na2": "6 S at 2.89 Å [NaS₆ octahedron, angles 84 to 96°]", "Na3": "6 S (2 at 2.86, 2 at 2.92 and 2 at 3.00 Å) [NaS₆ octahedron, angles 84 to 97°]", "Am": "6 S (4 at 2.70 and 2 at 2.71 Å) [AmS₆ octahedron, angles 83 to 93°]", "S1": "2 Am at 2.71 Å and 4 Na (1 at 2.81, 1 at 2.89 and 2 at 2.92 Å)", "S2": "2 Am at 2.70 Å and 4 Na at 2.86 to 3.00 Å"}, "shortest_distances_of_other_pairs_Å": {"Na–Na": 3.87}, "lowest_mixture_of_other_formulas": [{"formula": "NaAmS2", "space_group": "R-3m", "share_of_atoms": 0.667, "formation_energy_eV_per_atom": -1.838, "structure_is_by_analogy": true}, {"formula": "Na2S2", "space_group": "P6_3/mmc", "share_of_atoms": 0.333, "formation_energy_eV_per_atom": -1.007, "structure_is_from": "the Materials Project"}], "energy_above_that_mixture_meV_per_atom": 28}, "structure": {"cell": {"a": 6.985, "b": 12.087, "c": 6.931, "beta": 109.71}, "sites": [["Na", "2a", 0, 0, 0], ["Na", "2d", 0, 0.5, 0.5], ["Na", "4g", 0, 0.3398, 0], ["Am", "4h", 0, 0.1668, 0.5], ["S", "4i", 0.2235, 0, 0.7303], ["S", "8j", 0.2458, 0.1774, 0.2725]], "relaxed_in": "r²SCAN", "before_relaxation": {"source": "a guess, made by putting other elements into another crystal's structure, with its cell estimated from like compounds, by learned potentials and a fit to DFT's volumes", "space_group": "C2/m", "cell": {"a": 6.99, "b": 12.101, "c": 6.99, "beta": 109.62}, "sites": [["Na", "2a", 0, 0, 0], ["Na", "2d", 0, 0.5, 0.5], ["Na", "4g", 0, 0.3414, 0], ["Am", "4h", 0, 0.1673, 0.5], ["S", "4i", 0.2222, 0, 0.7297], ["S", "8j", 0.245, 0.1779, 0.2715]]}}, "notes_on_the_results": {"notes": ["Through their 6 S, Na1 and Na3 each share edges with 8 Na and 4 Am, and corners with 2 Na (Na–S–Na 172 to 173°) and 4 Am. Through its 6 S, Na2 shares edges with 6 Na and 6 Am, and corners with 6 Na (Na–S–Na 172 to 173°). Through its 6 S, Am shares edges with 9 Na and 3 Am, and corners with 6 Na.", "The formation energy is relative to bcc Na, distorted double hcp Am (antiferromagnetic in r²SCAN, unlike the real metal) and orthorhombic S₈.", "The relaxed crystal is itself among the listed phases, one built by analogy with a form of Na₂US₃.", "The magnetic order is undecided, since the lowest states are too close to rank with confidence.", "It has no gap, as the valence and conduction bands overlap, by at least 0.25 eV. r²SCAN puts the filled 5f levels of americium too high and the empty ones too low, which can close a gap, and then makes its magnetic order unreliable.", "With spin–orbit coupling it has no gap, as the valence and conduction bands, of both spins together, overlap by at least 0.08 eV. Without it there is none, as they overlap by at least 0.25 eV. The two overlaps come from different k-points, so a change in them needn't all be the coupling's."]}, "run_times": {"relaxation_and_ground_state": ["r²SCAN single point (12 atoms, 32 k-points, spin-polarised): 55 s on 4 vCPUs (Intel Xeon).", "r²SCAN single point, 22 runs (spin-polarised): from 16 s (24 atoms, 75 k-points, light settings) to 2.3 min (48 atoms, 48 k-points, light settings) on 16 vCPUs (Intel Xeon), summing to 19 min.", "r²SCAN relaxation, 2 runs (12 atoms, 135 k-points, spin-polarised): 2.0 min (5 steps) and 3.0 min (6 steps) on 16 vCPUs (Intel Xeon).", "r²SCAN single point with band energies, 4 runs (12 atoms, 288 k-points, spin-polarised): from 52 s (bands at 33 k-points) to 1.9 min (bands at 244 k-points) on 16 vCPUs (Intel Xeon), summing to 5.2 min.", "r²SCAN single point with density of states (12 atoms, 80 k-points, 640-point k-mesh for the density of states, spin-polarised): 25 s on 16 vCPUs (AMD EPYC).", "r²SCAN+SOC single point with density of states (12 atoms, 80 k-points, 640-point k-mesh for the density of states): 5.3 min on 16 vCPUs (Intel Xeon).", "r²SCAN+SOC single point with band energies (12 atoms, 80 k-points, bands at 18 k-points): 3.1 min on 16 vCPUs (Intel Xeon).", "Together these used 10 vCPU-hours."]}}